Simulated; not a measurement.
{"material": "amorphous Al₄₈Li₃₅Si₁₇ oxide", "nominal_atomic_percent": {"Al": 21.48, "Li": 15.66, "O": 55.26, "Si": 7.61}, "how_its_cells_were_made": "The learned potential PET-MAD-S 1.6 cooled 6 melts of about 102 atoms (starting temperature 3200 to 4100 K) at 88 to 110 K/ps, with its pressure corrected to DFT's, to 45% of their starting temperature, and then to 300 K in a few ps. VASP, in r²SCAN+rVV10 without spin, then relaxed each glass's atoms and volume at 0 K. Springs kept the hot anions from pairing. So fast a quench leaves more disorder than a real glass has, and the composition may really crystallise or unmix.", "cell": "Number 2 of 6. One cell's values scatter about the glass's.", "atoms_in_the_cell": {"Al": 22, "Li": 16, "O": 57, "Si": 8}, "structure": {"method": "A learned potential's quench, last relaxed in r²SCAN+rVV10 by our DFT code.", "cubic_cell_side_angstrom": 10.42, "positions_angstrom": {"Al": [[5.6, 0.4, 4.76], [9.67, 9.54, 4.03], [6.18, 5.82, 9.95], [8.24, 6.97, 1.69], [5.53, 0.84, 1.68], [9.95, 4.09, 2.57], [7.34, 5.48, 4.0], [4.26, 3.44, 6.87], [1.8, 9.95, 4.07], [4.79, 8.75, 0.19], [8.3, 1.04, 5.88], [0.31, 6.95, 2.85], [5.56, 8.0, 2.84], [1.5, 7.7, 5.55], [9.74, 8.06, 9.63], [0.14, 6.05, 7.43], [1.99, 8.71, 1.0], [7.6, 6.22, 7.0], [4.5, 8.05, 5.39], [1.71, 10.2, 9.23], [4.53, 5.02, 3.96], [7.18, 3.55, 8.14]], "Li": [[3.12, 6.78, 8.13], [0.69, 1.86, 4.5], [8.71, 5.12, 9.93], [6.54, 2.58, 3.59], [1.65, 4.81, 5.15], [5.68, 0.91, 7.97], [1.48, 2.5, 8.28], [6.15, 4.12, 1.43], [0.35, 1.02, 1.59], [7.43, 9.56, 0.05], [7.35, 8.11, 4.93], [1.04, 5.85, 0.16], [8.85, 8.63, 6.82], [2.9, 7.47, 3.17], [3.27, 6.19, 1.19], [3.51, 2.12, 3.94]], "O": [[8.85, 4.38, 4.25], [7.11, 7.92, 7.44], [9.18, 9.3, 8.5], [2.37, 0.91, 5.04], [2.91, 8.63, 5.0], [7.02, 5.36, 8.48], [0.26, 4.46, 6.49], [5.72, 9.65, 9.06], [8.0, 3.24, 9.71], [5.72, 2.81, 7.64], [3.98, 3.9, 5.18], [9.29, 2.74, 1.62], [3.15, 9.13, 10.15], [8.45, 8.03, 0.36], [4.44, 1.29, 0.42], [0.24, 0.41, 3.37], [5.94, 9.54, 1.46], [4.56, 7.91, 7.12], [5.67, 9.04, 4.39], [5.0, 1.17, 3.31], [4.99, 4.61, 10.35], [4.43, 7.58, 1.57], [9.23, 6.77, 6.61], [3.0, 2.22, 7.16], [3.82, 4.78, 7.9], [6.09, 4.43, 3.32], [9.48, 8.19, 2.93], [5.42, 7.34, 9.52], [0.95, 4.35, 1.34], [6.8, 6.15, 5.47], [6.85, 2.02, 1.43], [0.99, 3.61, 3.66], [7.09, 7.08, 3.04], [10.12, 6.35, 9.16], [2.38, 9.43, 2.52], [9.6, 2.21, 5.55], [6.88, 1.52, 5.06], [2.43, 10.14, 7.62], [2.75, 2.47, 2.05], [1.24, 6.52, 4.26], [4.56, 6.79, 4.13], [8.16, 1.14, 7.66], [8.15, 4.09, 6.77], [7.33, 5.66, 0.8], [8.64, 0.78, 10.27], [0.54, 9.06, 5.12], [9.48, 5.79, 2.27], [8.44, 9.8, 5.25], [3.26, 4.92, 2.7], [1.8, 0.95, 0.19], [4.63, 0.36, 6.23], [1.61, 6.87, 7.04], [0.7, 9.0, 10.18], [2.71, 5.87, 9.88], [1.5, 7.12, 1.58], [2.83, 3.17, 9.84], [0.32, 0.98, 8.56]], "Si": [[9.23, 0.49, 8.7], [8.19, 2.23, 0.54], [3.0, 1.94, 0.5], [9.37, 3.79, 5.76], [3.06, 0.72, 6.54], [2.04, 3.91, 2.41], [5.74, 8.29, 8.17], [3.59, 4.6, 9.49]]}}, "density": {"method": "The volume that VASP's r²SCAN+rVV10 gave after the learned potential's quench.", "known_error": "It was 4% from the measured density (root mean square) in 45 oxide glasses and dense films.", "g_per_cm3": 2.7}, "thermal_conductivity": {"method": "Calculated by the harmonic theory of Allen and Feldman, in r²SCAN+rVV10 without spin, by our plane-wave PAW DFT code. That relaxed the cell's atoms again at its volume, to 0.003 eV/Å, and found its force constants by perturbation theory, at 500 eV and Γ. They were interpolated to 4×4×4 wavevectors, with the long-ranged forces of the Born charges. A mode's diffusivity sums its couplings to the others by the heat flux, and we gave that sum's delta function a Gaussian's standard deviation of 1.4 meV, which is four spacings of the lower half of the modes. The modes have Bose–Einstein statistics, and the structure is frozen at every temperature. Anharmonicity, the long free paths of sound waves, any electrons' heat and a film's interfaces are left out.", "known_error": "It usually reads low, and it failed its check on films. For about 55 bulk oxide glasses at room temperature, it gave a median 0.8 of the measured value, and 0.65 to 1.1 for eight in ten. About a quarter of those were measured as diffusivities, which we multiplied by our own heat capacities. For 19 oxide and nitride films the median was 0.8 too, but that range was 0.5 to 1.6, and it predicted the changes between one laboratory's films no better than assuming none. In–Zn and In–Ga–Zn oxides read 0.45 to 0.75, and no oxide of Hf or Zr could be checked. Other temperatures are nearly unchecked, and the cold values can be much lower still, as Si₃N₄'s was at 100 K.", "at_300_k_w_per_m_k": 1.32, "along_x_y_and_z_at_300_k_w_per_m_k": [1.26, 1.22, 1.48], "by_temperature_w_per_m_k": {"100 K": 0.554, "150 K": 0.847, "200 K": 1.06, "250 K": 1.21, "300 K": 1.32, "400 K": 1.46, "500 K": 1.55, "600 K": 1.6}}, "dielectric_response": {"method": "Perturbation theory in r²SCAN+rVV10 by our DFT code, on a shifted 2×2×2 mesh, with the ions' part from the harmonic modes at Γ. One soft mode can dominate that part in a cell.", "known_error": "These weren't themselves checked against measurements. In 356 oxide cells both constants were a median 2% above those of a method in VASP, whose static constant erred by about 25% against measured oxides. That one was 1.6 to 1.8 times too high for five of nine films with much La or Zr, and only 0.4 to 0.6 of the four highest measured constants, those of Nb₂O₅, SrTa₂O₆, LaLuO₃ and a bismuth borate.", "electronic_dielectric_constant": 2.61, "static_dielectric_constant": 8.06, "mean_born_charges_e": {"Al": 2.63, "Li": 1.06, "O": -1.74, "Si": 3.06}}, "run_times": ["r²SCAN+rVV10 relaxation, perturbation theory with a field and Allen–Feldman sums in our DFT code (103 atoms): 373 s on 16 vCPUs (AMD EPYC)."]}